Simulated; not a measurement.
{"formula": "Sr2Au4ZnAl3", "space_group": "P-4m2", "property": "optical response and colour of a metal", "method": {"name": "r²SCAN", "program": "dft", "known_error": "In our tests on 21 metals, its reflectance near 633 nm missed the measured one by 4 percentage points in the median, but by 19 to 28 in copper, TiN and AuAl₂, and in an earlier test by 38 in VN."}, "notes": ["The spectrum is that of independent particles, without local fields or spin–orbit coupling. The free electrons' damping isn't calculated, but taken as 0.1 eV. The transitions between bands are smeared by 0.1 eV, and their lifetimes, which would smooth peaks and dips, are left out.", "A reflectance is a flat surface's at normal incidence, and the colour is that of its mirror reflection in daylight. They and ε are means over polarisations. The film is free-standing and has that mean ε, and the sunlight is AM1.5G. The sphere is far smaller than the wavelength, and a value for a range is a mean over photon energy.", "r²SCAN puts the filled d bands of Au too high, so any transitions from them begin too low, in a true metal by some tenths of an eV.", "The lowest plasmon is taken as the first energy at which ε₁ rises through zero with an ε₂ under 2, or under 5 if that zero is sharp. The strongest peak of energy loss can lie far higher. Over 8 eV ε₁ often grazes zero, so the plasmon can be many eV wide, and another zero could have counted. Its energy hasn't been tested against measurement."], "values": {"unscreened_plasma_energy_of_free_electrons_eV": 4.92, "least_unscreened_plasma_energy_over_polarisations_eV": 3.98, "polarisation_of_plasmon_and_onset": "across c", "lowest_plasmon_eV": 8.44, "interband_onset_eV": null, "reflectance_percent": {"450 nm": 69, "550 nm": 69, "633 nm": 68, "650 nm": 69}, "permittivity_at_633_nm": {"ε1": -12, "ε2": 15}, "interband_ε2": {"0.5 eV": 86, "0.75 eV": 53, "1 eV": 36, "1.25 eV": 29, "1.5 eV": 25, "2 eV": 15, "3 eV": 6.1, "5 eV": 5.8}, "plasmonic_quality_−ε1/ε2_at_633_nm": 0.79, "colour_CIELAB": {"L*": 86, "a*": 0, "b*": 0, "C*": 0}, "sunlight_absorbed_by_an_opaque_piece_percent": 29, "daylight_through_a_10_nm_film_percent": 28, "width_of_hyperbolic_range_eV": 0.0, "absorption_of_a_small_sphere_in_water_um2_per_um3": {"400 to 700 nm": 23, "700 to 1350 nm": 4.1}, "mean_interband_ε2_from_800_to_2500_nm": 42}, "structure": {"cell": {"a": 4.542, "c": 10.319}, "sites": [["Sr", "2g", 0, 0.5, 0.251], ["Au", "1a", 0, 0, 0], ["Au", "1b", 0.5, 0.5, 0], ["Au", "2g", 0, 0.5, 0.6288], ["Zn", "1c", 0.5, 0.5, 0.5], ["Al", "1d", 0, 0, 0.5], ["Al", "2g", 0, 0.5, 0.8767]], "relaxed_in": "r²SCAN", "starting_structure": "a calculated one from the Alexandria database"}, "ground_state": {"method": "r²SCAN", "program": "dft", "energy_above_hull_meV_per_atom": 12, "magnetic_order": "none"}, "notes_on_the_results": {"notes": ["The free electrons' plasma energy is 4.92 eV (5.3 across c and 4.0 along c). The plasmon is given for light polarised across c, where the crystal conducts best. That polarisation's ε₁ first rises through zero at 4.53 eV, but with an ε₂ of 3.9 that is too damped to count as a plasmon. With such a loss a zero counts only if its width is under a fifth of its energy, and this one's width is 3.03 eV. The lowest zero that is sharp, or has little loss, is the plasmon at 8.44 eV. By axis, the lowest plasmons are: none under 8 eV (a zero at 4.53 eV is too damped) across c and 3.84 eV along c.", "Up to 8 eV, the mean ε₂ of the transitions between bands has a local peak of 5.8 at 5.1 eV. For light polarised across c, the ε₂ of the transitions between bands is already over 1 at 0.3 eV, the lowest energy that is looked at, so no onset is given. A clear window, in which it stays under 1 just above the plasmon, is looked for only where the plasmon lies under 5 eV.", "At 633 nm, by axis, ε is −9.9 + 17i across c and −16 + 12i along c. Depending on the polarisation, it reflects 65% across c and 76% along c, a contrast of 11 points.", "Between 0.5 and 5 eV, a small sphere of it in water absorbs with its most prominent peak at 3.63 eV, where its cross-section for each volume is 110 μm² per μm³ and ε is −2.1 + 2.1i for the polarisation that absorbs most. The sphere's plasmon needs ε₁ near −3.5 and a small ε₂.", "From 3.84 eV to 4.53 eV, ε₁ is negative for one polarisation and positive for another, and that is the widest of several such stretches. But to count as hyperbolic it has to be larger in size than ε₂ in both, and no such range is 0.05 eV wide. Within that stretch it comes nearest at 4.02 eV, where ε is −1.7 + 3.1i across c and 1.4 + 2.7i along c."]}, "run_times": {"this_property": ["r²SCAN single point with independent-particle optics (10 atoms, 294 k-points, 147-point k-mesh for the optics, 134 bands, k·p interpolation between the k-points): 99 s on 4 vCPUs (AMD EPYC)."]}}